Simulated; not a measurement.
{"formula": "TiPd9Sn2", "space_group": "P4/mmm", "property": "orbital make-up of the electronic states", "method": {"name": "r²SCAN, with Löwdin's projections of the states", "program": "our DFT code", "known_error": "In our tests on 61 crystals, our DFT code and VASP agreed within 0.05 eV on a centre and 1 point on a share nine times in ten, but another choice of orbitals often changes a share by 10 to 60% of itself, and typically moves a centre by 0.1 eV, or by 0.3 for an early metal's d and 0.7 for a metal's p."}, "notes": ["Our DFT code projects the states on free atoms' orbitals, made orthogonal by Löwdin's method, and our own script averages over energy, so counts and shares are approximate.", "A shell's centre is the mean energy of the middle 80% of its filled states, over all its element's atoms, and its marks are the means around their 10% and 90% points. Its count includes its share of the bonds, so a formally empty shell has one too.", "Energies are from the Fermi level, and states are counted down to −12 eV, or −17 for Ti 3d, Sn 5s and Sn 5p. A shell may have gaps between its marks, so its centre is a mean and needn't be a level. Weight in a distant band can pull a mark far out, and the centre too.", "Densities of states are of both spins, and are converged to about 5%, except beside narrow peaks and in dips. Those at the Fermi level are averaged over about 0.1 eV, so beside a steep edge they take in its tail.", "The rest of the states lies in shells that aren't named, such as most elements' outer s, or in no orbital, as between the atoms. Most metals' empty p shells aren't projected on, so their neighbours' counts and shares take in part of that weight.", "These states are calculated without spin–orbit coupling, which would split Sn 5p."], "values": {"filled_shells": {"Ti 3d": {"electrons_per_atom": 2.6, "centre_eV": -2.68, "lower_mark_eV": -5.0, "upper_mark_eV": -0.7}, "Pd 4d": {"electrons_per_atom": 9.3, "centre_eV": -3.07, "lower_mark_eV": -4.9, "upper_mark_eV": -1.2}, "Sn 5s": {"electrons_per_atom": 1.4, "centre_eV": -7.77, "lower_mark_eV": -9.7, "upper_mark_eV": -1.2}, "Sn 5p": {"electrons_per_atom": 2.4, "centre_eV": -4.43, "lower_mark_eV": -6.1, "upper_mark_eV": -1.4}}, "states_at_the_fermi_level_per_eV_per_atom": 0.2, "mean_states_per_eV_per_atom_in_ranges_from_the_fermi_level": {"−1.5 to 0 eV": 0.8, "−0.3 to 0 eV": 0.24, "0 to 0.3 eV": 0.19, "0 to 1.5 eV": 0.65}, "shares_at_the_fermi_level_percent": {"Pd 4d": 35, "Sn 5p": 24, "Ti 3d": 17, "Sn 5s": 3, "the rest": 21}, "states_at_the_fermi_level_per_eV_per_atom_of_its_element": {"Ti 3d": 0.4, "Pd 4d": 0.094, "Sn 5s": 0.04, "Sn 5p": 0.28}}, "structure": {"cell": {"a": 3.969, "c": 11.877}, "sites": [["Ti", "1a", 0, 0, 0], ["Pd", "1c", 0.5, 0.5, 0], ["Pd", "2e", 0, 0.5, 0.5], ["Pd", "2h", 0.5, 0.5, 0.3301], ["Pd", "4i", 0, 0.5, 0.158], ["Sn", "2g", 0, 0, 0.3305]], "relaxed_in": "r²SCAN", "starting_structure": "a calculated one from the Alexandria database"}, "ground_state": {"method": "r²SCAN", "program": "our DFT code", "energy_above_hull_meV_per_atom": 0, "magnetic_order": "none"}, "notes_on_the_results": {"notes": ["Within 1.5 eV of the Fermi level the density of states, per eV and atom and averaged over about 0.1 eV, is highest (1.53) at the lower end of that range. Within 1.5 eV of the Fermi level it is lowest (0.19) at +0.10 eV."]}, "run_times": {"this_property": ["Our DFT code, r²SCAN single point with density of states (12 atoms, 243 k-points, 1,734-point k-mesh for the density of states): 23 s on 16 vCPUs (AMD EPYC)."]}}